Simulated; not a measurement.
{"formula": "SmMoO4F", "space_group": "P2_1/c", "property": "Bader charges", "method": {"name": "r²SCAN, with Bader's analysis of the density", "program": "our DFT code", "known_error": "In our tests on ten compounds of lanthanides with 4f in the core, our DFT code's charge on the lanthanide was 0.03 to 0.08 e higher than VASP's, and no other element's differed by more."}, "notes": ["Sites are numbered by element in the order of the structure's list, and are given only where an element's atoms differ by 0.05 e or more.", "A Bader charge is not an oxidation state: in a salt it's usually smaller, and in an alloy it also counts how the atoms share the space.", "Our own script averages the atoms' charges, and gives any maximum of the density on a bond between two like atoms of a non-metal or metalloid to those atoms.", "The remaining notes are on the crystal's structure and ground state.", "Sm is calculated as trivalent, with its 4f electrons held in the core, so their moment and levels are left out. Its PAW file is pslibrary's, regenerated with an added f projector that was set by agreement with VASP.", "Sm's empty 4f level may really lie below the conduction band, and narrow the gap.", "The gap in r²SCAN is usually too narrow, unless a real 4f level lies inside it."], "structure": {"cell": {"a": 5.283, "b": 12.489, "c": 6.785, "beta": 112.85}, "sites": [["Sm", "4e", 0.1384, 0.0529, 0.2994], ["Mo", "4e", 0.4219, 0.1425, 0.8699], ["O", "4e", 0.1955, 0.0666, 0.9597], ["O", "4e", 0.2686, 0.653, 0.4127], ["O", "4e", 0.3081, 0.227, 0.2923], ["O", "4e", 0.4918, 0.0693, 0.6666], ["F", "4e", 0.0487, 0.5988, 0.9622]], "relaxed_in": "r²SCAN", "starting_structure": "a calculated one from the Materials Project"}, "values": {"mean_charges_e": {"Sm": 2.35, "Mo": 2.77, "O": -1.08, "F": -0.8}, "charges_of_unlike_sites_e": {"O1": -1.15, "O2": -0.98, "O3": -1.03, "O4": -1.14}, "mean_basin_volumes_Å3": {"Sm": 14.7, "Mo": 10.4, "O": 15.7, "F": 14.6}}, "ground_state": {"method": "r²SCAN", "program": "our DFT code", "energy_above_hull_meV_per_atom": 1, "magnetic_order_without_4f_moments": "none"}, "run_times": {"this_property": ["Our DFT code, r²SCAN single point with Bader charges (28 atoms, 96 k-points): 26 s on 16 vCPUs (AMD EPYC)."]}}